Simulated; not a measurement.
{"formula": "YSc4Al2", "space_group": "R-3m", "property": "magnetic ground state among collinear orders", "method": {"name": "r²SCAN", "program": "dft", "known_error": "On metals with no moment on V to Ni or in an f shell in our tests, it told rightly whether a magnet has a net moment or is an antiferromagnet in 4 of 7, gave moments to 7 of 18 that have no magnetic order, and made weak magnets' moments several times too large. Its competing phases and elements may have used any of our builds. Put on one zero, their energies agreed within 0.13 meV per atom in nine of ten, but about one magnetic run in fifty ended in another state."}, "structure": {"cell": {"a": 5.004, "c": 22.028}, "sites": [["Y", "3a", 0, 0, 0], ["Sc", "6c", 0, 0, 0.1537], ["Sc", "6c", 0, 0, 0.4239], ["Al", "6c", 0, 0, 0.2813]], "relaxed_in": "r²SCAN", "starting_structure": "a calculated one from the Alexandria database"}, "values": {"magnetic_order": "none", "kind_of_order_is_decided_in_this_method": true, "net_moment_μB_per_formula_unit": 0.0}, "ground_state": {"method": "r²SCAN", "program": "dft", "energy_above_hull_meV_per_atom": 49}, "notes_on_the_results": {"notes": ["No lower state came from starting with parallel or opposed spins. The first, coarse run had moments, which died in the relaxation."]}}